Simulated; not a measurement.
{"formula": "ZnCr2O7", "space_group": "P2_1", "property": "second-order optical susceptibility", "method": {"name": "r²SCAN perturbation theory to third order, for the electrons at low frequency with the ions held", "program": "The DFT code, with our own scripts for the figures over directions", "known_error": "In our tests on 17 crystals with gaps over 1.5 eV in r²SCAN, a main entry was typically 15% from the one measured with infrared light and at worst 3 times it, in NaNO₂, and small entries were far rougher."}, "notes": ["The response has local fields but no excitons, and keeps r²SCAN's own gap, which is about 2.5 eV on its k-mesh, though a mesh can miss the band edges.", "d is half of χ⁽²⁾, in Voigt's notation with x along a, y along b and z normal to both. Symmetry, and Kleinman's at low frequency, gives the entries that aren't listed, and all change sign in the inverted crystal.", "A powder's d is Kurtz and Perry's root mean square over orientations, which ignores phase matching. The largest d is a size, without its sign.", "Miller's ratio is the powder's d over the cube of the mean linear susceptibility.", "r²SCAN can make the gap of an oxide of Zn far too narrow and the electrons' response too large, as in our tests it made ZnO's d₃₃ three times what Zu et al. (arXiv:2304.14532) measured.", "The remaining notes are on the crystal's structure and ground state.", "In a chromate or an alkali metal's vanadate, the gap in r²SCAN can be too wide, as four were by 15 to 23% in our tests."], "caution": "The crystal's structure or ground state is in some doubt; see the notes after the results.", "values": {"powder_d_pm_per_V": 1.41, "largest_d_with_pump_and_harmonic_polarised_alike_pm_per_V": 3.08, "light_polarised_for_that_d": "along b", "d_pm_per_V": {"d22": -3.08, "d16": -0.58, "d23": 0.42, "d14": -0.25}, "refractive_indices_for_light_polarised": {"along b": 1.73, "at θ = 49° from z and φ = 180° from x": 1.808, "at θ = 41° from z and φ = 0° from x": 1.931}, "miller_ratio_pm_per_V": 0.112}, "structure": {"cell": {"a": 6.344, "b": 8.039, "c": 6.43, "beta": 102.32}, "sites": [["Zn", "2a", -0.0373, 0, 0.3505], ["Cr", "2a", 0.0721, 0.9154, 0.8497], ["Cr", "2a", 0.4414, 0.9986, 0.2565], ["O", "2a", 0.0547, 0.7337, 0.7392], ["O", "2a", 0.0014, 0.0565, 0.668], ["O", "2a", 0.0742, 0.4267, -0.0243], ["O", "2a", 0.2636, 0.9302, 0.3863], ["O", "2a", 0.3234, 0.4094, 0.6625], ["O", "2a", 0.3353, 0.9484, 0.9877], ["O", "2a", 0.4612, 0.1923, 0.2747]], "relaxed_in": "r²SCAN", "starting_structure": "a calculated one from the Alexandria database"}, "ground_state": {"method": "r²SCAN", "program": "dft", "energy_above_hull_meV_per_atom": 49, "magnetic_order": "none"}, "notes_on_the_results": {"notes": ["The remaining notes are on the crystal's structure and ground state.", "The crystal's relaxation moved far from the starting structure."]}, "run_times": {"this_property": ["r²SCAN DFPT Raman tensors and χ⁽²⁾ with their ground state (20 atoms, 48 k-points, further k-points of its own for the field's response): 2.8 min on 16 vCPUs (Intel Xeon)."]}}